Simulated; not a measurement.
{"formula": "TaSe2", "space_group": "R-3m", "property": "phonon spectrum", "method": {"name": "harmonic phonons by finite displacements in r²SCAN+rVV10", "program": "The DFT code for the forces and phonopy 4.13 for the interpolation, with our own scripts for the force constants and sums", "known_error": "In our tests on crystals that r²SCAN makes metals without moments, the entropy at 298 K was typically 2% from the measured one and at worst 13% too low (13 crystals), the highest optical frequency at Γ, without any longitudinal shift, typically 4% and at worst 14% (14), and the zone's boundary wasn't tested."}, "notes": ["The force constants are from frozen waves at 4 distinct wavevectors, on a superlattice that is at least 6 Å across. The softest waves were calculated again with more k-points.", "The electrons are smeared by 0.15 eV, which weakens any anomaly that comes from the Fermi surface.", "The sums over the modes are given whether or not the crystal survives to each temperature, and leave out anharmonicity, thermal expansion and the electrons' part.", "The k-points can move a metal's low modes far: in our tests a denser mesh raised one by half in one metal, and made a large imaginary one real in another.", "An instability that the Fermi surface causes between the calculated wavevectors could be missed, as could a weak one to a uniform strain.", "The Debye temperature is that of a Debye spectrum with the same mean frequency, and can lie far from the usual one, which rests on the sound waves.", "The dispersion's lines are in the reciprocal axes of the conventional cell, and run from Γ up to the wave that doubles the primitive cell. A point with * is interpolated, which is least sure for the lowest branches, and can make a real mode imaginary. On a superlattice under 10 Å across, a low mode with * can be off by half or more, as one was in our test of HfVGe.", "Wavevectors q are in the reciprocal axes of the conventional cell.", "The values leave out spin–orbit coupling."], "caution": "Some of these results are doubtful; see the notes after them.", "values": {"has_imaginary_modes": false, "highest_frequency_cm-1": 272, "optical_frequencies_at_gamma_cm-1": [152, 152, 158, 158, 228, 268], "frequencies_at_zone_boundary_cm-1": {"q = (0, 0, 3/2)": [16, 16, 41, 150, 150, 157, 157, 224, 272], "q = (0, 1/2, 1)": [84, 90, 90, 163, 168, 195, 205, 214, 232], "q = (1/2, 0, 1/2)": [87, 87, 89, 162, 170, 198, 205, 213, 231]}, "dispersion_cm-1": {"(ζ, 0, 0)": {"ζ = 0": [0, 0, 0, 152, 152, 158, 158, 228, 268], "ζ = 3/8*": [76, 86, 91, 162, 166, 188, 204, 215, 233], "ζ = 3/4*": [56, 73, 85, 154, 163, 168, 186, 223, 247], "ζ = 9/8*": [40, 43, 56, 150, 154, 160, 167, 224, 264], "ζ = 3/2": [84, 90, 90, 163, 168, 195, 205, 214, 232]}, "(ζ, ζ, 0)": {"ζ = 0": [0, 0, 0, 152, 152, 158, 158, 228, 268], "ζ = 1/6*": [59, 82, 89, 160, 161, 179, 188, 224, 239], "ζ = 1/4*": [82, 91, 95, 171, 174, 195, 201, 219, 221], "ζ = 1/3*": [89, 94, 94, 184, 185, 190, 204, 215, 215], "ζ = 1/2": [84, 90, 90, 163, 168, 195, 205, 214, 232]}, "(0, 0, ζ)": {"ζ = 0": [0, 0, 0, 152, 152, 158, 158, 228, 268], "ζ = 3/8*": [6, 6, 15, 152, 152, 158, 158, 228, 269], "ζ = 3/4*": [11, 11, 29, 151, 151, 157, 157, 226, 270], "ζ = 9/8*": [15, 15, 37, 151, 151, 157, 157, 225, 271], "ζ = 3/2": [16, 16, 41, 150, 150, 157, 157, 224, 272]}}, "density_of_states": {"bin_width_cm-1": 20, "percent_of_modes": [0, 2, 4, 7, 21, 0, 0, 7, 20, 12, 13, 12, 3, 1]}, "mean_frequency_cm-1": 155, "mean_frequency_by_element_cm-1": {"Ta": 114, "Se": 175}, "debye_temperature_of_the_mean_frequency_K": 297, "widest_gap_cm-1": 54, "branch_groups": [{"branches": 3, "range_cm-1": [0, 96], "kinetic_energy_percent": {"Ta": 73, "Se": 27}}, {"branches": 6, "range_cm-1": [150, 272], "kinetic_energy_percent": {"Se": 87, "Ta": 13}}], "zero_point_energy_meV_per_atom": 28.8, "vibrational_free_energy_meV_per_atom": {"50 K": 28, "100 K": 24, "200 K": 3, "298 K": -28, "600 K": -168, "1000 K": -413}, "vibrational_entropy_J_per_K_mol_atoms": {"50 K": 4.0, "100 K": 12.4, "200 K": 26.1, "298 K": 35.3, "600 K": 52.3, "1000 K": 64.9}, "isochoric_heat_capacity_J_per_K_mol_atoms": {"50 K": 7.7, "100 K": 16.5, "200 K": 22.2, "298 K": 23.7, "600 K": 24.6, "1000 K": 24.8}, "isochoric_specific_heat_at_298_K_J_per_g_K": 0.209, "mean_on_site_force_constant_N_per_m": {"Ta": 179, "Se": 154}, "rms_displacement_along_one_axis_at_298_K_Å": {"Ta": 0.082, "Se": 0.08}, "rms_displacement_along_one_axis_at_0_K_Å": {"Ta": 0.032, "Se": 0.038}, "rms_displacement_by_axis_at_298_K_Å": {"Ta": {"c": 0.09, "perpendicular to c": 0.078}, "Se": {"c": 0.085, "perpendicular to c": 0.077}}}, "measured": ["Measured on TaSe2 (1T, commensurate CDW (star-of-David), triclinic AC stacking, P-1): Debye temperature 206 K (single crystal, calorimetric, specific heat)."], "structure": {"cell": {"a": 3.481, "c": 19.314}, "sites": [["Ta", "3a", 0, 0, 0], ["Se", "6c", 0, 0, 0.2486]], "relaxed_in": "r²SCAN+rVV10", "starting_structure": "a calculated one from the Materials Project"}, "ground_state": {"method": "r²SCAN+rVV10", "program": "dft", "energy_above_hull_meV_per_atom": 33, "magnetic_order": "none"}, "notes_on_the_results": {"notes": ["The zone's boundary is listed only where a wave doubles the cell. The softest mode there has 54% of its kinetic energy on Ta and 46% on Se, and moves the atoms mostly perpendicular to c.", "The displacements are rough, since they rest on long waves that slide layers, chains or molecules past one another.", "The remaining notes are on the crystal's structure and ground state.", "The crystal lies 33 meV per atom above another structure of this formula, a measured one (COD 2310532) in space group P6_3/mmc."]}, "run_times": {"this_property": ["r²SCAN+rVV10 single point (3 atoms, 2,704 k-points): 13 s on 4 vCPUs (AMD EPYC).", "r²SCAN+rVV10 single point, 18 runs: from 21 s (3 atoms, 2,704 k-points) to 2.0 min (6 atoms, 2,420 k-points) on 16 vCPUs (AMD EPYC), summing to 17 min.", "phonopy, phonon spectrum and thermal properties from given force constants (3 atoms): 1 s on 4 vCPUs (Intel Xeon).", "phonopy, phonon density of states from given force constants (3 atoms): 1 s on 4 vCPUs (Intel Xeon).", "phonopy, phonon dispersion from given force constants (3 atoms): 1 s on 4 vCPUs (Intel Xeon).", "Together these used 4.5 vCPU-hours."]}}